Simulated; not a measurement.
{"defect": "a vacancy of Si", "passivant": "4 H", "place": "3.4 Å into the Si from interface 1, the (001) interface of Si₀.₇₅Ge₀.₂₅ under Si", "stack": "Si₀.₇₅Ge₀.₂₅ on Si(001)", "series": ["H at one Si vacancy (at Si145, a vacancy of Si) in a stack of Si₀.₇₅Ge₀.₂₅ on Si(001), by the number of passivating atoms"], "model": "The clean cell has 240 atoms and is 12.2 × 12.2 Å in the plane. It repeats 17 Å of Si₀.₇₅Ge₀.₂₅ and 16 Å of Si, with no vacuum. The cell is a coherent (001) superlattice of 17 Å of Si₀.₇₅Ge₀.₂₅ and 16 Å of Si, with Si's r²SCAN lattice constant in the plane (a = 5.444 Å). The Si₀.₇₅Ge₀.₂₅ is compressed by 0.9%. The alloy is quasi-random, with nearly its mean composition in each plane, and its band edges are those of a small cell that was chosen to match larger random ones'. It was built from the ideal lattices, and r²SCAN relaxed its atoms and, with the alloy ordered, its period.", "method": "Plane-wave PAW DFT in our DFT code, with waves that fade out about a cutoff of 510 eV and end at 561, the one k-point (¼, ¼, ¼) and 0.01 eV of Gaussian smearing. The meta-GGA r²SCAN and the screened hybrid HSE06 each relaxed all the atoms, at a fixed lattice. The learned potential PET-MAD, which knows no charge, relaxed 64 starts of the bare defect and 56 with the passivant, and proposed their forms. Rough neutral single points, and then the relaxed states' orbitals, suggested which charges could be stable with the Fermi level between about -0.3 and 1.1 eV on HSE06's scale below. No charge past ±4 was tried, nor past ±2 in a cell that differs from the clean one only by an O atom or an added H. r²SCAN relaxed the likeliest forms, and any that were built by rule, with the charge +2, +1, 0, −1, −2, −3 or −4 when bare and +2, +1 or 0 with the passivant. In each charge that the bare defect or the passivated one held, it also relaxed any new form among the lowest two that another learned potential found from those forms and 32 or more distortions. For the bare and the passivated defect that search had two rounds, whose starts and forms are counted together, repeats included. The second had more and other distortions, and handed up to twice as many forms to r²SCAN. HSE06 relaxed the lowest of them, and further starts. Each charge's lowest state was then solved again with a free spin and a search for lower electronic states. A charge counts only if it stays at the defect, and its periodic images are removed by this study's own solution of Komsa and Pasquarello's model for layered dielectrics. The single points are only of the charges that HSE06 holds. So small a cell can't show a shallow level. A layer's band edges are calculated apart, in the same functional on a k-mesh, and lined up by the potential at its inner atoms. They are the bulk material's, and lack a thin layer's confinement, though a monolayer's are those of the lone sheet. A crystal's have r²SCAN's shift from spin–orbit coupling, which nothing else has, and a glass's lie in the tails of its bands. No energy has vibrations or temperature.", "known_errors": "Against 10 measured activation energies of H₂'s reaction with dangling bonds and of the H's loss, with zero-point terms, HSE06 was 0.35 eV off on average (16% of their size). That missed our marks, but beat predicting no change between like cases. The others' mean misses were: HISS 0.36 eV (17%), r²SCAN 0.39 eV (18%). At the Si and Ge of a channel, its barriers counted from H₂ in the gas were on average 0.33 eV too low (21%), and its energies to free an H atom 0.48 eV too high (18%). Some of the measured barriers count from H₂ dissolved in the oxide, which could move that first error by 0.1 eV (6%) either way. Those are all in Si, SiGe, SiC or SiO₂, and no other material's, passivant's or step's energy was checked. r²SCAN's anharmonic X–H stretches were on average 2.6% from 12 measured ones, some of them on free surfaces. That failed our check, as it did no better between like cases than predicting no change. Against 10 measured levels of dangling bonds at Si and SiC under SiO₂, HSE06 was 0.58 eV off on average (28% of the gap). That failed our check, as it did no better between like cases than predicting no change. On Si its +1/0 levels were on average 0.31 eV too low (28%), and its 0/−1 levels 0.13 eV too high (12%). On SiC those of a C adatom over a second-layer C, which may not be the measured centre, were 2.01 eV too high (62%). Against 46 measured levels of main-group defects in bulk crystals, placed in the middle of such stacks' channels, HSE06 gave a value for 43, and was 0.13 eV off on average (7% of the gap). That missed our marks, but beat predicting no change between like cases. Against 24 measured levels of transition metals placed likewise, HSE06 was 0.18 eV off on average (13% of the gap). That passed our check. Against 7 measured valence offsets of heterojunctions, HSE06 was 0.12 eV off on average (23% of their size). That missed our marks, but beat predicting no change between like cases. HSE06's isotropic hyperfine couplings were a median of 22% from 9 measured ones. That missed our marks, but beat predicting no change between like cases. This stack's HSE06 barrier for holes from Si₀.₇₅Ge₀.₂₅ into Si, as a mean over its interfaces, is 0.04 eV (21%) over the median of 4 laboratories' measurements. A 4×4 k-mesh moved r²SCAN's formation energies of seven defects by up to 0.03 eV (about 1%) in a stack on Si that is 12 Å wide, and a Si vacancy's by 0.18 eV (about 5%) in one of 11 Å. The search for forms had one round unless the method says two, and it can miss a lower one, above all in a glass. After one round, a harder search put some charge over 0.1 eV lower in r²SCAN in 18 of 70 random defects, by 0.55 eV on average (19% of those formation energies) and up to 1.3. After two, a third round did so in 8 of 50 others, by 0.47 eV on average (23% of those formation energies) and up to 1.0. A state with fewer than two unpaired electrons had our DFT code's light search for lower electronic states, and its standard one lowered none of 180 such states. In 139 defects, VASP's r²SCAN levels on the same structures differed by 0.02 eV on average (0.8% of the first layer's HSE06 gap). In 73 cases drawn at random, a wider search from another seed found a passivated form over 0.1 eV lower in r²SCAN for 21, by up to 3.44 eV (74% of its binding energy). In 69 cases, VASP's r²SCAN binding energy on the same structures differed by 0.03 eV on average (0.5%).", "notes": ["The lone interstitial: In HSE06's charge +1 it brings the new bonds Si188–H241 and Si199–H241. In HSE06's charge −1 it brings the new bond Si199–H241.", "Bare: In r²SCAN charge 0 lies 0.11 eV lower, by its relaxation alone, once the defect has moved to a site nearby, which isn't counted here.", "Bare: At a level outside the gap of Si₀.₇₅Ge₀.₂₅, one of the two charges would in time give its carrier to those bands. It stays at the defect here, since this thin cell's gap is wider or its own atoms hold it.", "With the passivant: Other charges were tried only in r²SCAN, which gave none that HSE06 took up. This cell can't show a shallow level."], "conventions": "Edges, levels and orbitals count from each functional's own valence edge of Si₀.₇₅Ge₀.₂₅, where that layer comes nearest to the bare defect, though a lone interstitial inside that layer counts from the edge at its own place. A built-in field makes that edge vary with depth, which moves any energy that changes the charge. A binding energy is what it takes to remove the passivant, and a reaction energy is negative where passivation gives energy off. An energy at an edge or at mid-gap has the Fermi level there in Si₀.₇₅Ge₀.₂₅, and each defect in its lowest held charge. Atoms keep their numbers in the clean stack, added ones follow those, and z runs across the layers. Each near atom is at its periodic image nearest the defect, so a bond may cross the cell's edge. An IAO charge is an atom's charge in our DFT code's intrinsic atomic orbitals.", "band_edges_eV": {"HSE06": {"Si₀.₇₅Ge₀.₂₅": {"valence": 0.0, "conduction": 0.91}, "Si": {"valence": -0.26, "conduction": 0.86}}, "HISS": {"Si₀.₇₅Ge₀.₂₅": {"valence": 0.0, "conduction": 1.17}, "Si": {"valence": -0.28, "conduction": 1.12}}, "TASK": {"Si₀.₇₅Ge₀.₂₅": {"valence": 0.0, "conduction": 0.83}, "Si": {"valence": -0.25, "conduction": 0.75}}, "r²SCAN": {"Si₀.₇₅Ge₀.₂₅": {"valence": 0.0, "conduction": 0.57}, "Si": {"valence": -0.24, "conduction": 0.52}}, "G₀W₀ from HSE06, in the bulk crystal, on HSE06's scale, with no like correction to the defect's levels": {"known_error": "G₀W₀'s edges aren't shown to be better than the hybrids'. It has no vertex terms or vibrations, its gap of Si is 1.41 eV, or 26% over the 1.12 measured at room temperature, and a start from r²SCAN made seven crystals' gaps 6 to 15% narrower.", "Si₀.₇₅Ge₀.₂₅": {"valence": -0.55, "conduction": 0.62}, "Si": {"valence": -0.81, "conduction": 0.6}}}, "binding_energy_eV": {"against 4 free H atoms": {"with both in charge 0": {"HSE06": 12.19, "HISS": 12.98, "r²SCAN": 12.26}, "at the valence edge": {"HSE06": 12.19, "HISS": 12.78, "r²SCAN": 12.26}, "at mid-gap": {"HSE06": 12.19, "HISS": 12.98, "r²SCAN": 12.24}, "at the conduction edge": {"HSE06": 11.44, "HISS": 12.18, "r²SCAN": 11.79}}, "against 4 separate atoms of interstitial H, as found at one place 6.8 Å into the Si": {"at the valence edge, where HSE06 gives that the charge +1": {"HSE06": 7.66, "r²SCAN": 8.2}, "at mid-gap, where HSE06 gives that the charge +1": {"HSE06": 9.48, "r²SCAN": 9.33}, "at the conduction edge, where HSE06 gives that the charge −1": {"HSE06": 7.39, "r²SCAN": 7.86}}}, "reaction_energy_at_mid-gap_eV": {"exchanging atoms with H₂ molecules": {"HSE06": -3.13, "HISS": -3.93, "r²SCAN": -2.9}}, "effect on the gap of Si₀.₇₅Ge₀.₂₅": {"bare, it has a deep level in the gap; with the passivant, it is neutral across the gap": ["HSE06", "HISS", "r²SCAN"]}, "lowest_held_charges_as_the_Fermi_level_rises_through_that_gap": {"bare": {"HSE06": ["0", "−1", "−2"], "HISS": ["+1", "0", "−1", "−2"], "TASK": ["0", "−1", "−2"], "r²SCAN": ["0", "−1", "−2"]}, "passivated": {"HSE06": ["0"], "HISS": ["0"], "r²SCAN": ["0"]}}, "charge_transition_levels_eV": {"bare": {"+2/+1": {"HSE06": -0.16, "HISS": -0.09, "TASK": -0.32, "r²SCAN": -0.26}, "+1/0": {"HSE06": -0.1, "HISS": 0.2, "TASK": -0.24, "r²SCAN": -0.16}, "0/−1": {"HSE06": 0.47, "HISS": 0.61, "TASK": 0.36, "r²SCAN": 0.27}, "−1/−2": {"HSE06": 0.61, "HISS": 0.93, "TASK": 0.42, "r²SCAN": 0.4}}, "passivated": "No deep level was found."}, "agreement_of_the_functionals": {"spread_of_the_binding_energy_at_mid-gap": "0.79 eV, or 6% of HSE06's binding energy", "all_give_the_reaction_with_the_elements_one_sign": true, "all_give_one_effect_on_the_gap": true}, "bare_at_mid-gap_in_HSE06": [{"charge": "0", "net_spin_moment_mu_B": 0, "atoms": [{"atom": "Si135", "bonds_angstrom": {"Si147": 2.358, "Si128": 2.362, "Si124": 2.501}, "bond_angles_degrees": [99.1, 100.5, 107.5], "iao_charge": -0.02, "iao_charge_in_the_clean_stack": 0.0}, {"atom": "Si160", "bonds_angstrom": {"Si170": 2.355, "Si149": 2.356, "Si164": 2.492}, "bond_angles_degrees": [100.0, 100.1, 107.6], "iao_charge": -0.03, "iao_charge_in_the_clean_stack": 0.0}, {"atom": "Si155", "bonds_angstrom": {"Si168": 2.355, "Si148": 2.357, "Si165": 2.493}, "bond_angles_degrees": [99.9, 100.1, 107.5], "iao_charge": -0.03, "iao_charge_in_the_clean_stack": 0.0}, {"atom": "Si140", "bonds_angstrom": {"Si150": 2.354, "Si130": 2.355, "Si125": 2.508}, "bond_angles_degrees": [100.1, 101.2, 106.8], "iao_charge": -0.02, "iao_charge_in_the_clean_stack": 0.0}], "distances_across_the_defect_angstrom": {"Si135–Si155": 2.97, "Si160–Si140": 2.99, "Si135–Si160": 3.52, "Si135–Si140": 3.52, "Si155–Si140": 3.53, "Si160–Si155": 3.55}, "largest_move_of_a_host_atom_angstrom": {"within 5 Å": 0.45, "beyond": 0.17}, "localised_orbitals": [{"eV": 0.7, "spin": "both", "filling": 0.0, "share_on_the_near_atoms": 0.63, "largest_shares": {"Si140": 0.14, "Si160": 0.13, "Si135": 0.06, "Si155": 0.06}}, {"eV": 0.74, "spin": "both", "filling": 0.0, "share_on_the_near_atoms": 0.62, "largest_shares": {"Si135": 0.14, "Si155": 0.13, "Si140": 0.06, "Si160": 0.05}}], "included_correction_for_periodic_images_eV": 0.0}], "passivated_in_HSE06": [{"charge": "0", "net_spin_moment_mu_B": 0, "atoms": [{"atom": "H241", "bonds_angstrom": {"Si135": 1.47}, "iao_charge": -0.09}, {"atom": "H242", "bonds_angstrom": {"Si160": 1.47}, "iao_charge": -0.09}, {"atom": "H243", "bonds_angstrom": {"Si155": 1.47}, "iao_charge": -0.09}, {"atom": "H244", "bonds_angstrom": {"Si140": 1.47}, "iao_charge": -0.09}, {"atom": "Si135", "bonds_angstrom": {"H241": 1.47, "Si124": 2.337, "Si147": 2.34, "Si128": 2.34}, "bond_angles_degrees": [105.2, 105.7, 105.8, 112.8, 113.0, 113.4], "iao_charge": 0.1, "iao_charge_in_the_clean_stack": 0.0}, {"atom": "Si160", "bonds_angstrom": {"H242": 1.47, "Si149": 2.338, "Si170": 2.338, "Si164": 2.339}, "bond_angles_degrees": [105.4, 105.4, 105.5, 112.9, 113.2, 113.4], "iao_charge": 0.1, "iao_charge_in_the_clean_stack": 0.0}, {"atom": "Si155", "bonds_angstrom": {"H243": 1.47, "Si148": 2.338, "Si168": 2.339, "Si165": 2.339}, "bond_angles_degrees": [105.3, 105.5, 105.6, 113.0, 113.1, 113.3], "iao_charge": 0.1, "iao_charge_in_the_clean_stack": 0.0}, {"atom": "Si140", "bonds_angstrom": {"H244": 1.47, "Si130": 2.336, "Si150": 2.337, "Si125": 2.344}, "bond_angles_degrees": [105.1, 105.4, 105.7, 112.1, 113.7, 113.9], "iao_charge": 0.1, "iao_charge_in_the_clean_stack": 0.0}], "distances_across_the_defect_angstrom": {"Si160–Si155": 4.18, "Si135–Si155": 4.19, "Si135–Si160": 4.19, "Si155–Si140": 4.2, "Si135–Si140": 4.2, "Si160–Si140": 4.2}, "new_bonds_angstrom": {"Si135–H241": 1.47, "Si140–H244": 1.47, "Si155–H243": 1.47, "Si160–H242": 1.47}, "largest_move_of_a_host_atom_angstrom": {"within 5 Å": 0.21, "beyond": 0.03}, "included_correction_for_periodic_images_eV": 0.0, "near_atoms_angstrom": {"H241": [-0.84, -0.29, -0.64], "H242": [0.28, -0.84, 0.64], "H243": [-0.29, 0.85, 0.64], "H244": [0.85, 0.28, -0.64], "Si135": [-1.99, -0.66, -1.48], "Si160": [0.66, -1.98, 1.49], "Si155": [-0.67, 1.99, 1.49], "Si140": [1.99, 0.67, -1.48], "Si149": [1.22, -3.7, 0.01], "Si148": [-1.23, 3.7, 0.01], "Si150": [3.7, 1.23, 0.01], "Si147": [-3.71, -1.22, 0.01], "Si128": [-2.47, 1.24, -2.76], "Si130": [2.5, -1.23, -2.74], "Si164": [-1.24, -2.46, 2.77], "Si165": [1.23, 2.47, 2.77], "Si170": [2.47, -1.23, 2.77], "Si124": [-1.26, -2.48, -2.75], "Si125": [1.23, 2.48, -2.77], "Si168": [-2.47, 1.24, 2.77], "Si132": [3.04, -3.05, -1.34], "Si139": [-0.63, -4.26, -1.34], "Si138": [-3.04, 3.04, -1.35], "Si131": [0.61, 4.26, -1.35], "Ge120": [0.62, -1.84, -4.08]}}], "hydrogen's_vibrations_in_r²SCAN": {"charge": "0", "stretches_with_only_that_bond's_atoms_moving_per_cm": [{"bond": "Si140–H244", "length_angstrom": 1.468, "with_H": {"harmonic": 2303, "anharmonic_fundamental": 2231}, "with_D": {"harmonic": 1657, "anharmonic_fundamental": 1620}}], "harmonic_modes_of_its_H_with_all_other_atoms_held_per_cm": [471, 472, 474, 605, 609, 610, 612, 613, 2258, 2260, 2260, 2310], "their_zero_point_energy_eV": {"H": 0.84, "D": 0.594}}, "run_times": ["r²SCAN relaxation in our DFT code, 93 runs (239 to 241 atoms): 38 to 1,986 s each on 16 vCPUs (AMD EPYC, Intel Xeon).", "search of the defect's forms with the learned potential PET-MAD, 6 runs (239 to 243 atoms): 209 to 493 s each on 16 vCPUs (AMD EPYC).", "r²SCAN single point with a search for lower states in our DFT code, 9 runs (239 to 241 atoms): 111 to 829 s each on 16 vCPUs (AMD EPYC, Intel Xeon).", "r²SCAN rough single points on the proposed forms in our DFT code, 14 runs (239 to 243 atoms): 47 to 250 s each on 16 vCPUs (AMD EPYC, AMD EPYC 9755, Intel Xeon).", "relaxations with a learned potential, and not DFT, 18 runs (239 to 243 atoms): 4 to 13 s each on one shared H100.", "HSE06 relaxation in our DFT code, 9 runs (239 to 240 atoms): 13 to 41 s each on one H200.", "HSE06 single point with a search for lower states in our DFT code, 9 runs (239 to 241 atoms): 33 to 47 s each on one H200.", "HISS single point with a search for lower states in our DFT code, 6 runs (239 to 240 atoms): 48 to 101 s each on one H200.", "TASK single point with a search for lower states in our DFT code, 6 runs (239 to 240 atoms): 140 to 514 s each on 16 vCPUs (AMD EPYC, Intel Xeon).", "r²SCAN relaxation in our DFT code, 11 runs (243 atoms): 11 to 19 s each on one H100.", "r²SCAN single point with a search for lower states in our DFT code (243 atoms): 12 s on one H100.", "HSE06 relaxation in our DFT code, 3 runs (241 to 243 atoms): 200 to 446 s each on 16 vCPUs (AMD EPYC, AMD EPYC 9755).", "HSE06 single point with a search for lower states in our DFT code (243 atoms): 38 s on one H100.", "HISS single point with a search for lower states in our DFT code (243 atoms): 55 s on one H100.", "r²SCAN displacements of hydrogen in our DFT code (243 atoms): 1,566 s on 16 vCPUs (Intel Xeon 6975P-C).", "HSE06 relaxation in our DFT code, 2 runs (241 atoms): 373 to 400 s each on 32 vCPUs (AMD EPYC)."]}